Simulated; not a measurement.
{"formula": "MgAlC", "space_group": "R-3m", "property": "Bader charges", "method": {"name": "r²SCAN+rVV10, with Bader's analysis of the density", "program": "our DFT code", "known_error": "In our tests on over 100 crystals, our DFT code's and VASP's mean charges of an element differed by 0.01 e in the median, and by about 0.3 e at most, in perchlorates, where our DFT code's match a calculation with all the electrons."}, "notes": ["A Bader charge is not an oxidation state: in a salt it's usually smaller, and in an alloy it also counts how the atoms share the space.", "Our own script averages the atoms' charges, and gives any maximum of the density on a bond between two like atoms of a non-metal or metalloid to those atoms.", "Electrons between the atoms, as in an electride, count as an atom's unless the density has a maximum there."], "values": {"mean_charges_e": {"Mg": 0.93, "Al": 2.35, "C": -3.27}, "mean_basin_volumes_Å3": {"Mg": 14.1, "Al": 4.2, "C": 22.6}}, "structure": {"cell": {"a": 3.352, "c": 25.206}, "sites": [["Mg", "6c", 0, 0, 0.1159], ["Al", "6c", 0, 0, 0.3682], ["C", "6c", 0, 0, 0.2804]], "relaxed_in": "r²SCAN+rVV10", "starting_structure": "a calculated one from the Alexandria database"}, "ground_state": {"method": "r²SCAN+rVV10", "program": "our DFT code", "energy_above_hull_meV_per_atom": 84, "magnetic_order": "none"}, "run_times": {"this_property": ["Our DFT code, r²SCAN+rVV10 single point with Bader charges (6 atoms, 1,250 k-points): 13 s on 4 vCPUs (Intel Xeon)."]}}